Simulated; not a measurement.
{"material": "monolayer PtSe₂ on Ag(111)", "family": "contacts to monolayer semiconductors", "design": {"channel": "PtSe2", "contact": "Ag", "face": null}, "system": "monolayer PtSe₂ on Ag(111)", "channel": "PtSe₂", "contact": "Ag", "contact_structure": "fcc", "contact_face": "(111)", "method": "One unstrained sheet on a slab of the contact, relaxed in r²SCAN+rVV10 by our DFT code, with 0.1 eV of Gaussian smearing, from a structure that the learned potential PET-MAD had chosen and relaxed. The Fermi level and the electrostatic potential are from r²SCAN+rVV10 single points in our DFT code. The work of separation is from r²SCAN+rVV10 single points on the whole and its two parts, in our DFT code. The free sheet's HSE06 band edges, from our DFT code, with corrections for spin–orbit coupling and the k-mesh from r²SCAN+rVV10 in VASP 6.6.1 (our patched build), are placed by the electrostatic potential at the sheet's innermost atoms. The values are the cells' weighted mean. The sheet can shift the work function even of this contact's underside, so that is taken from a single point on each bare slab, with the contact's atoms left in place, in r²SCAN+rVV10 in our DFT code. The change in the vacuum level is counted from that bare underside too, so it includes any change that the sheet makes by moving the contact's top atoms.", "check_against_measurements": {"summary": "Against published spectra of 18 monolayers on clean conductors (such as those of Bruix et al.), hole barriers were 0.20 eV off (root mean square, and 0.64 at worst), and the change from one channel to another 0.13 eV off, while three monolayer transistors' electron barriers (Xing et al. and Liu et al.) were 0.16 to 0.63 eV under the calculated ones. The change from one contact to another is much less sure: in those spectra it was 0.23 eV off, no better than predicting no change (0.20), and in devices, mostly of thicker flakes that were calculated as one sheet, it was 0.34 eV off against 0.42, a gain that rests on one laboratory's series, with only 5 of 14 large calculated changes measured at half their size or more. One more measured contact gave no result, as its relaxation didn't settle. A later comparison, with one spectrum each of MoSSe, WSSe, PtTe₂, phosphorene, arsenene and PbI₂ (such as that of Sakano et al.), was worse: their hole barriers were 0.38 eV off (0.73 for phosphorene), and a change of channel 0.41 eV, against 0.73 for predicting none. Beyond those, only the dichalcogenides of Mo and W, PtSe₂, InSe and GaSe were compared. The other properties, the metallic compounds and most of the other contacts weren't.", "properties": {"electron barrier": {"bar": "missed, with an error of 0.23 eV in a change of contact in spectra, against 0.20 for predicting no change, though it met the bar in devices and, over all the spectra, for a change of channel", "least_change_taken_as_resolved": "0.45 eV"}, "hole barrier": {"bar": "missed, with an error of 0.23 eV in a change of contact in spectra, against 0.20 for predicting no change, though it met the bar in devices and, over all the spectra, for a change of channel", "least_change_taken_as_resolved": "0.45 eV"}}, "failed": {"a barrier's change between two contacts, against spectra": "an error in a change of 0.23 eV, against a bar of 0.40 and 0.20 for predicting no change, though it beat that against devices"}}, "limits": "This is an ideal, clean and static contact to an undoped sheet, unlike a metal that is evaporated straight onto one. The free sheet's edges are moved rigidly, which leaves out the contact's screening of the gap and the mixing of their states. Barriers read from transistors can be far lower. Only pure Fe, Co and Ni have spin, and no charge density wave is looked for, though a contact's free top layer can relax into one. A thin slab's work function and the change in its vacuum level swing with its thickness, and the sheet can settle differently on each slab. Here the two slabs' changes are 0.06 eV apart (1.3% of the work function).", "caution": "Some of these results are doubtful; see the notes after them.", "definitions": "The electron barrier is the sheet's conduction edge less the Fermi level, and the hole barrier the Fermi level less its valence edge. The spacing is between the two facing planes of atoms. The work of separation parts the two without letting either relax.", "free_sheet": {"structure": "1T", "lattice_A": [3.684, 3.684], "ionisation_energy_eV": 5.874, "electron_affinity_eV": 4.133}, "values": {"electron_barrier_eV": null, "hole_barrier_eV": null, "work_function_of_slab_underside_eV": 4.503, "vacuum_level_change_on_adding_sheet_eV": 0.244, "rigid_work_of_separation_J_per_m2": 0.886, "spacing_between_outer_planes_A": 2.563}, "cells": [{"contact_thickness": "4 planes", "contact_strains": [0.0057, 0.0057], "area_A2": 152.83, "weight": 0.5, "values": {"electron_barrier_eV": null, "hole_barrier_eV": null, "work_function_of_slab_underside_eV": 4.533, "vacuum_level_change_on_adding_sheet_eV": 0.215, "rigid_work_of_separation_J_per_m2": 0.867, "spacing_between_outer_planes_A": 2.561}, "largest_force_eV_per_A": 0.034, "structure_from_learned_potential": {"cell_A": [[-3.684, 12.763, 0.0], [-9.211, -9.572, 0.0], [0.0, 0.0, 26.422]], "symbols": ["Pt", "Se", "Se", "Pt", "Se", "Se", "Pt", "Se", "Se", "Pt", "Se", "Se", "Pt", "Se", "Se", "Pt", "Se", "Se", "Pt", "Se", "Se", "Pt", "Se", "Se", "Pt", "Se", "Se", "Pt", "Se", "Se", "Pt", "Se", "Se", "Pt", "Se", "Se", "Pt", "Se", "Se", "Ag", "Ag", "Ag", "Ag", "Ag", "Ag", "Ag", "Ag", "Ag", "Ag", "Ag", "Ag", "Ag", "Ag", "Ag", "Ag", "Ag", "Ag", "Ag", "Ag", "Ag", "Ag", "Ag", "Ag", "Ag", "Ag", "Ag", "Ag", "Ag", "Ag", "Ag", "Ag", "Ag", "Ag", "Ag", "Ag", "Ag", "Ag", "Ag", "Ag", "Ag", "Ag", "Ag", "Ag", "Ag", "Ag", "Ag", "Ag", "Ag", "Ag", "Ag", "Ag", "Ag", "Ag", "Ag", "Ag", "Ag", "Ag", "Ag", "Ag", "Ag", "Ag", "Ag", "Ag", "Ag", "Ag", "Ag", "Ag", "Ag", "Ag", "Ag", "Ag", "Ag", "Ag", "Ag", "Ag", "Ag", "Ag", "Ag", "Ag", "Ag", "Ag", "Ag", "Ag"], "positions_A": [[-15.523, -0.551, 18.056], [-15.516, 1.568, 19.422], [-13.708, 0.521, 16.705], [-17.37, 2.638, 18.092], [-17.372, 4.786, 19.41], [-15.547, 3.688, 16.74], [-19.205, 5.83, 18.033], [-19.216, 7.969, 19.352], [-17.364, 6.877, 16.686], [-13.688, 2.635, 18.051], [-13.673, 4.774, 19.376], [-11.868, 3.694, 16.666], [-15.53, 5.833, 18.047], [-15.528, 7.97, 19.364], [-13.701, 6.886, 16.666], [-17.362, 9.025, 18.016], [-17.356, 11.139, 19.369], [-15.529, 10.086, 16.648], [-11.852, 5.831, 18.003], [-11.856, 7.945, 19.361], [-10.001, 6.916, 16.666], [-13.691, 9.02, 18.016], [-13.694, 11.14, 19.362], [-11.828, 10.091, 16.691], [-15.524, 12.204, 18.018], [-15.508, 14.334, 19.359], [-13.677, 13.264, 16.661], [-8.153, 5.835, 17.998], [-8.163, 7.939, 19.377], [-6.315, 6.915, 16.672], [-10.005, 9.023, 18.048], [-10.018, 11.141, 19.414], [-8.157, 10.106, 16.744], [-11.843, 12.204, 18.041], [-11.854, 14.348, 19.36], [-9.979, 13.26, 16.73], [-13.682, 15.394, 17.993], [-13.684, 17.526, 19.328], [-11.828, 16.458, 16.652], [0.01, 0.021, 14.079], [-1.315, 2.598, 14.079], [-2.892, 0.166, 14.086], [-4.469, -2.294, 14.087], [-6.044, -4.73, 14.077], [-7.625, -7.139, 14.074], [-2.639, 5.172, 14.091], [-4.229, 2.743, 14.08], [-5.809, 0.301, 14.084], [-7.376, -2.142, 14.082], [-8.945, -4.563, 14.088], [-3.943, 7.751, 14.089], [-5.537, 5.313, 14.088], [-7.128, 2.884, 14.076], [-8.703, 0.457, 14.078], [-10.267, -1.978, 14.087], [-5.249, 10.34, 14.082], [-6.834, 7.886, 14.077], [-8.423, 5.46, 14.071], [-10.007, 3.048, 14.072], [-11.579, 0.62, 14.086], [-11.492, 2.279, 11.738], [-9.123, -7.901, 11.738], [-1.491, -0.76, 11.738], [-3.07, -3.191, 11.738], [-8.334, 7.141, 11.738], [-9.913, 4.71, 11.738], [-1.228, 4.254, 11.738], [-2.807, 1.823, 11.738], [-4.386, -0.608, 11.738], [-5.965, -3.039, 11.738], [-7.544, -5.47, 11.738], [-2.544, 6.838, 11.738], [-4.123, 4.406, 11.738], [-5.702, 1.975, 11.738], [-7.281, -0.456, 11.738], [-8.86, -2.887, 11.738], [-3.86, 9.42, 11.738], [-5.439, 6.989, 11.738], [-7.018, 4.558, 11.738], [-8.597, 2.127, 11.738], [-10.176, -0.304, 11.738], [-10.088, 1.368, 9.372], [-11.404, 3.95, 9.372], [-3.772, 11.092, 9.372], [-5.351, 8.661, 9.372], [-6.93, 6.23, 9.372], [-8.509, 3.799, 9.372], [-9.036, -6.23, 9.372], [-1.404, 0.912, 9.372], [-2.983, -1.519, 9.372], [-4.562, -3.95, 9.372], [-6.141, -6.382, 9.372], [-10.352, -3.647, 9.372], [-2.72, 3.495, 9.372], [-4.298, 1.064, 9.372], [-5.878, -1.368, 9.372], [-7.457, -3.799, 9.372], [-2.456, 8.509, 9.372], [-4.035, 6.078, 9.372], [-5.614, 3.647, 9.372], [-7.193, 1.216, 9.372], [-8.772, -1.216, 9.372], [-8.685, 0.456, 7.0], [-10.001, 3.039, 7.0], [-11.58, 0.608, 7.0], [-3.948, 7.749, 7.0], [-5.527, 5.318, 7.0], [-7.106, 2.887, 7.0], [-7.632, -7.141, 7.0], [0.0, 0.0, 7.0], [-5.264, 10.332, 7.0], [-6.842, 7.901, 7.0], [-8.422, 5.47, 7.0], [-8.948, -4.558, 7.0], [-1.316, 2.583, 7.0], [-2.895, 0.152, 7.0], [-4.474, -2.279, 7.0], [-6.053, -4.71, 7.0], [-10.264, -1.975, 7.0], [-2.632, 5.166, 7.0], [-4.211, 2.735, 7.0], [-5.79, 0.304, 7.0], [-7.369, -2.127, 7.0]]}, "structure_after_dft": {"cell_A": [[-3.684, 12.763, 0.0], [-9.211, -9.572, 0.0], [0.0, 0.0, 26.422]], "symbols": ["Pt", "Se", "Se", "Pt", "Se", "Se", "Pt", "Se", "Se", "Pt", "Se", "Se", "Pt", "Se", "Se", "Pt", "Se", "Se", "Pt", "Se", "Se", "Pt", "Se", "Se", "Pt", "Se", "Se", "Pt", "Se", "Se", "Pt", "Se", "Se", "Pt", "Se", "Se", "Pt", "Se", "Se", "Ag", "Ag", "Ag", "Ag", "Ag", "Ag", "Ag", "Ag", "Ag", "Ag", "Ag", "Ag", "Ag", "Ag", "Ag", "Ag", "Ag", "Ag", "Ag", "Ag", "Ag", "Ag", "Ag", "Ag", "Ag", "Ag", "Ag", "Ag", "Ag", "Ag", "Ag", "Ag", "Ag", "Ag", "Ag", "Ag", "Ag", "Ag", "Ag", "Ag", "Ag", "Ag", "Ag", "Ag", "Ag", "Ag", "Ag", "Ag", "Ag", "Ag", "Ag", "Ag", "Ag", "Ag", "Ag", "Ag", "Ag", "Ag", "Ag", "Ag", "Ag", "Ag", "Ag", "Ag", "Ag", "Ag", "Ag", "Ag", "Ag", "Ag", "Ag", "Ag", "Ag", "Ag", "Ag", "Ag", "Ag", "Ag", "Ag", "Ag", "Ag", "Ag", "Ag", "Ag"], "positions_A": [[-15.527, -0.553, 17.993], [-15.512, 1.564, 19.36], [-13.717, 0.523, 16.643], [-17.373, 2.636, 18.047], [-17.377, 4.792, 19.341], [-15.552, 3.68, 16.698], [-19.211, 5.832, 17.962], [-19.221, 7.974, 19.258], [-17.368, 6.865, 16.614], [-13.687, 2.633, 17.987], [-13.667, 4.777, 19.295], [-11.874, 3.687, 16.584], [-15.533, 5.831, 17.977], [-15.532, 7.976, 19.262], [-13.704, 6.873, 16.581], [-17.368, 9.026, 17.922], [-17.35, 11.133, 19.273], [-15.532, 10.086, 16.548], [-11.854, 5.827, 17.915], [-11.866, 7.937, 19.266], [-10.002, 6.918, 16.583], [-13.695, 9.016, 17.922], [-13.7, 11.135, 19.261], [-11.818, 10.093, 16.62], [-15.524, 12.203, 17.927], [-15.5, 14.331, 19.269], [-13.671, 13.266, 16.573], [-8.16, 5.833, 17.912], [-8.168, 7.926, 19.299], [-6.325, 6.921, 16.593], [-10.009, 9.017, 17.981], [-10.028, 11.136, 19.345], [-8.159, 10.108, 16.702], [-11.846, 12.204, 17.969], [-11.864, 14.352, 19.277], [-9.972, 13.256, 16.682], [-13.684, 15.395, 17.905], [-13.687, 17.524, 19.236], [-11.827, 16.454, 16.564], [0.008, 0.015, 14.053], [-1.31, 2.592, 14.051], [-2.891, 0.161, 14.057], [-4.47, -2.29, 14.057], [-6.044, -4.726, 14.054], [-7.619, -7.141, 14.057], [-2.632, 5.166, 14.047], [-4.222, 2.738, 14.051], [-5.805, 0.303, 14.056], [-7.374, -2.137, 14.051], [-8.941, -4.561, 14.052], [-3.946, 7.745, 14.047], [-5.534, 5.308, 14.053], [-7.125, 2.885, 14.055], [-8.698, 0.46, 14.053], [-10.268, -1.975, 14.048], [-5.252, 10.335, 14.053], [-6.836, 7.887, 14.052], [-8.424, 5.458, 14.054], [-10.007, 3.049, 14.052], [-11.581, 0.618, 14.054], [-11.492, 2.279, 11.739], [-9.123, -7.901, 11.739], [-1.491, -0.76, 11.739], [-3.07, -3.191, 11.739], [-8.334, 7.141, 11.739], [-9.913, 4.71, 11.739], [-1.228, 4.254, 11.739], [-2.807, 1.823, 11.739], [-4.386, -0.608, 11.739], [-5.965, -3.039, 11.739], [-7.544, -5.47, 11.739], [-2.544, 6.838, 11.739], [-4.123, 4.406, 11.739], [-5.702, 1.975, 11.739], [-7.281, -0.456, 11.739], [-8.86, -2.887, 11.739], [-3.86, 9.42, 11.739], [-5.439, 6.989, 11.739], [-7.018, 4.558, 11.739], [-8.597, 2.127, 11.739], [-10.176, -0.304, 11.739], [-10.088, 1.368, 9.43], [-11.404, 3.95, 9.43], [-3.772, 11.092, 9.43], [-5.351, 8.661, 9.43], [-6.93, 6.23, 9.43], [-8.509, 3.799, 9.43], [-9.036, -6.23, 9.43], [-1.404, 0.912, 9.43], [-2.983, -1.519, 9.43], [-4.562, -3.95, 9.43], [-6.141, -6.382, 9.43], [-10.352, -3.647, 9.43], [-2.72, 3.495, 9.43], [-4.298, 1.064, 9.43], [-5.878, -1.368, 9.43], [-7.457, -3.799, 9.43], [-2.456, 8.509, 9.43], [-4.035, 6.078, 9.43], [-5.614, 3.647, 9.43], [-7.193, 1.216, 9.43], [-8.772, -1.216, 9.43], [-8.685, 0.456, 7.103], [-10.001, 3.039, 7.103], [-11.58, 0.608, 7.103], [-3.948, 7.749, 7.103], [-5.527, 5.318, 7.103], [-7.106, 2.887, 7.103], [-7.632, -7.141, 7.103], [0.0, 0.0, 7.103], [-5.264, 10.332, 7.103], [-6.842, 7.901, 7.103], [-8.422, 5.47, 7.103], [-8.948, -4.558, 7.103], [-1.316, 2.583, 7.103], [-2.895, 0.152, 7.103], [-4.474, -2.279, 7.103], [-6.053, -4.71, 7.103], [-10.264, -1.975, 7.103], [-2.632, 5.166, 7.103], [-4.211, 2.735, 7.103], [-5.79, 0.304, 7.103], [-7.369, -2.127, 7.103]]}}, {"contact_thickness": "5 planes", "contact_strains": [0.0057, 0.0057], "area_A2": 152.83, "weight": 0.5, "values": {"electron_barrier_eV": null, "hole_barrier_eV": null, "work_function_of_slab_underside_eV": 4.473, "vacuum_level_change_on_adding_sheet_eV": 0.274, "rigid_work_of_separation_J_per_m2": 0.905, "spacing_between_outer_planes_A": 2.565}, "largest_force_eV_per_A": 0.033, "structure_from_learned_potential": {"cell_A": [[-3.684, 12.763, 0.0], [-9.211, -9.572, 0.0], [0.0, 0.0, 28.805]], "symbols": ["Pt", "Se", "Se", "Pt", "Se", "Se", "Pt", "Se", "Se", "Pt", "Se", "Se", "Pt", "Se", "Se", "Pt", "Se", "Se", "Pt", "Se", "Se", "Pt", "Se", "Se", "Pt", "Se", "Se", "Pt", "Se", "Se", "Pt", "Se", "Se", "Pt", "Se", "Se", "Pt", "Se", "Se", "Ag", "Ag", "Ag", "Ag", "Ag", "Ag", "Ag", "Ag", "Ag", "Ag", "Ag", "Ag", "Ag", "Ag", "Ag", "Ag", "Ag", "Ag", "Ag", "Ag", "Ag", "Ag", "Ag", "Ag", "Ag", "Ag", "Ag", "Ag", "Ag", "Ag", "Ag", "Ag", "Ag", "Ag", "Ag", "Ag", "Ag", "Ag", "Ag", "Ag", "Ag", "Ag", "Ag", "Ag", "Ag", "Ag", "Ag", "Ag", "Ag", "Ag", "Ag", "Ag", "Ag", "Ag", "Ag", "Ag", "Ag", "Ag", "Ag", "Ag", "Ag", "Ag", "Ag", "Ag", "Ag", "Ag", "Ag", "Ag", "Ag", "Ag", "Ag", "Ag", "Ag", "Ag", "Ag", "Ag", "Ag", "Ag", "Ag", "Ag", "Ag", "Ag", "Ag", "Ag", "Ag", "Ag", "Ag", "Ag", "Ag", "Ag", "Ag", "Ag", "Ag", "Ag", "Ag", "Ag", "Ag", "Ag", "Ag", "Ag", "Ag", "Ag", "Ag", "Ag", "Ag"], "positions_A": [[-15.523, -0.551, 20.437], [-15.515, 1.567, 21.805], [-13.708, 0.521, 19.086], [-17.37, 2.638, 20.475], [-17.372, 4.786, 21.792], [-15.547, 3.688, 19.122], [-19.205, 5.83, 20.414], [-19.216, 7.97, 21.732], [-17.364, 6.876, 19.066], [-13.688, 2.635, 20.432], [-13.672, 4.774, 21.757], [-11.868, 3.694, 19.046], [-15.53, 5.832, 20.428], [-15.528, 7.97, 21.744], [-13.702, 6.885, 19.046], [-17.362, 9.025, 20.395], [-17.356, 11.138, 21.749], [-15.529, 10.086, 19.028], [-11.852, 5.831, 20.382], [-11.856, 7.944, 21.741], [-10.001, 6.917, 19.046], [-13.691, 9.02, 20.396], [-13.694, 11.14, 21.742], [-11.827, 10.09, 19.072], [-15.524, 12.204, 20.398], [-15.507, 14.334, 21.739], [-13.676, 13.263, 19.04], [-8.153, 5.835, 20.377], [-8.163, 7.938, 21.758], [-6.315, 6.916, 19.052], [-10.004, 9.023, 20.429], [-10.018, 11.14, 21.796], [-8.157, 10.107, 19.126], [-11.842, 12.203, 20.422], [-11.854, 14.348, 21.74], [-9.978, 13.259, 19.112], [-13.682, 15.394, 20.372], [-13.684, 17.526, 21.707], [-11.827, 16.458, 19.031], [0.01, 0.021, 16.459], [-1.315, 2.599, 16.459], [-2.893, 0.166, 16.467], [-4.469, -2.293, 16.468], [-6.043, -4.73, 16.457], [-7.625, -7.139, 16.454], [-2.639, 5.172, 16.47], [-4.229, 2.743, 16.461], [-5.808, 0.301, 16.465], [-7.375, -2.142, 16.462], [-8.944, -4.563, 16.467], [-3.943, 7.751, 16.468], [-5.537, 5.312, 16.468], [-7.128, 2.884, 16.456], [-8.703, 0.458, 16.458], [-10.267, -1.978, 16.467], [-5.249, 10.341, 16.462], [-6.834, 7.886, 16.457], [-8.423, 5.46, 16.451], [-10.008, 3.048, 16.452], [-11.579, 0.62, 16.466], [-11.492, 2.279, 14.116], [-9.123, -7.901, 14.116], [-1.491, -0.76, 14.116], [-3.07, -3.191, 14.116], [-8.334, 7.141, 14.116], [-9.913, 4.71, 14.116], [-1.228, 4.254, 14.116], [-2.807, 1.823, 14.116], [-4.386, -0.608, 14.116], [-5.965, -3.039, 14.116], [-7.544, -5.47, 14.116], [-2.544, 6.838, 14.116], [-4.123, 4.406, 14.116], [-5.702, 1.975, 14.116], [-7.281, -0.456, 14.116], [-8.86, -2.887, 14.116], [-3.86, 9.42, 14.116], [-5.439, 6.989, 14.116], [-7.018, 4.558, 14.116], [-8.597, 2.127, 14.116], [-10.176, -0.304, 14.116], [-10.088, 1.368, 11.747], [-11.404, 3.95, 11.747], [-3.772, 11.092, 11.747], [-5.351, 8.661, 11.747], [-6.93, 6.23, 11.747], [-8.509, 3.799, 11.747], [-9.036, -6.23, 11.747], [-1.404, 0.912, 11.747], [-2.983, -1.519, 11.747], [-4.562, -3.95, 11.747], [-6.141, -6.382, 11.747], [-10.352, -3.647, 11.747], [-2.72, 3.495, 11.747], [-4.298, 1.064, 11.747], [-5.878, -1.368, 11.747], [-7.457, -3.799, 11.747], [-2.456, 8.509, 11.747], [-4.035, 6.078, 11.747], [-5.614, 3.647, 11.747], [-7.193, 1.216, 11.747], [-8.772, -1.216, 11.747], [-8.685, 0.456, 9.374], [-10.001, 3.039, 9.374], [-11.58, 0.608, 9.374], [-3.948, 7.749, 9.374], [-5.527, 5.318, 9.374], [-7.106, 2.887, 9.374], [-7.632, -7.141, 9.374], [0.0, 0.0, 9.374], [-5.264, 10.332, 9.374], [-6.842, 7.901, 9.374], [-8.422, 5.47, 9.374], [-8.948, -4.558, 9.374], [-1.316, 2.583, 9.374], [-2.895, 0.152, 9.374], [-4.474, -2.279, 9.374], [-6.053, -4.71, 9.374], [-10.264, -1.975, 9.374], [-2.632, 5.166, 9.374], [-4.211, 2.735, 9.374], [-5.79, 0.304, 9.374], [-7.369, -2.127, 9.374], [-7.281, -0.456, 7.0], [-8.597, 2.127, 7.0], [-10.176, -0.304, 7.0], [-2.544, 6.838, 7.0], [-4.123, 4.406, 7.0], [-5.702, 1.975, 7.0], [-9.913, 4.71, 7.0], [-11.492, 2.279, 7.0], [-3.86, 9.42, 7.0], [-5.439, 6.989, 7.0], [-7.018, 4.558, 7.0], [-7.544, -5.47, 7.0], [-9.123, -7.901, 7.0], [-1.491, -0.76, 7.0], [-3.07, -3.191, 7.0], [-8.334, 7.141, 7.0], [-8.86, -2.887, 7.0], [-1.228, 4.254, 7.0], [-2.807, 1.823, 7.0], [-4.386, -0.608, 7.0], [-5.965, -3.039, 7.0]]}, "structure_after_dft": {"cell_A": [[-3.684, 12.763, 0.0], [-9.211, -9.572, 0.0], [0.0, 0.0, 28.805]], "symbols": ["Pt", "Se", "Se", "Pt", "Se", "Se", "Pt", "Se", "Se", "Pt", "Se", "Se", "Pt", "Se", "Se", "Pt", "Se", "Se", "Pt", "Se", "Se", "Pt", "Se", "Se", "Pt", "Se", "Se", "Pt", "Se", "Se", "Pt", "Se", "Se", "Pt", "Se", "Se", "Pt", "Se", "Se", "Ag", "Ag", "Ag", "Ag", "Ag", "Ag", "Ag", "Ag", "Ag", "Ag", "Ag", "Ag", "Ag", "Ag", "Ag", "Ag", "Ag", "Ag", "Ag", "Ag", "Ag", "Ag", "Ag", "Ag", "Ag", "Ag", "Ag", "Ag", "Ag", "Ag", "Ag", "Ag", "Ag", "Ag", "Ag", "Ag", "Ag", "Ag", "Ag", "Ag", "Ag", "Ag", "Ag", "Ag", "Ag", "Ag", "Ag", "Ag", "Ag", "Ag", "Ag", "Ag", "Ag", "Ag", "Ag", "Ag", "Ag", "Ag", "Ag", "Ag", "Ag", "Ag", "Ag", "Ag", "Ag", "Ag", "Ag", "Ag", "Ag", "Ag", "Ag", "Ag", "Ag", "Ag", "Ag", "Ag", "Ag", "Ag", "Ag", "Ag", "Ag", "Ag", "Ag", "Ag", "Ag", "Ag", "Ag", "Ag", "Ag", "Ag", "Ag", "Ag", "Ag", "Ag", "Ag", "Ag", "Ag", "Ag", "Ag", "Ag", "Ag", "Ag", "Ag", "Ag", "Ag"], "positions_A": [[-15.526, -0.554, 20.356], [-15.509, 1.563, 21.72], [-13.717, 0.524, 19.002], [-17.372, 2.637, 20.411], [-17.376, 4.796, 21.702], [-15.55, 3.68, 19.059], [-19.211, 5.832, 20.324], [-19.22, 7.974, 21.62], [-17.367, 6.865, 18.973], [-13.684, 2.634, 20.349], [-13.662, 4.78, 21.656], [-11.874, 3.688, 18.943], [-15.531, 5.833, 20.339], [-15.53, 7.978, 21.623], [-13.703, 6.875, 18.94], [-17.366, 9.026, 20.282], [-17.348, 11.131, 21.633], [-15.53, 10.086, 18.904], [-11.852, 5.828, 20.275], [-11.865, 7.937, 21.628], [-10.0, 6.92, 18.943], [-13.693, 9.018, 20.282], [-13.702, 11.136, 21.622], [-11.817, 10.094, 18.979], [-15.524, 12.204, 20.287], [-15.498, 14.332, 21.63], [-13.67, 13.265, 18.932], [-8.158, 5.833, 20.272], [-8.167, 7.922, 21.66], [-6.323, 6.922, 18.952], [-10.008, 9.017, 20.343], [-10.03, 11.137, 21.706], [-8.158, 10.108, 19.064], [-11.847, 12.205, 20.331], [-11.866, 14.355, 21.638], [-9.972, 13.256, 19.043], [-13.684, 15.396, 20.264], [-13.685, 17.524, 21.597], [-11.826, 16.455, 18.923], [0.009, 0.016, 16.41], [-1.309, 2.591, 16.408], [-2.891, 0.161, 16.416], [-4.47, -2.291, 16.416], [-6.044, -4.728, 16.41], [-7.618, -7.142, 16.409], [-2.633, 5.165, 16.403], [-4.222, 2.738, 16.408], [-5.805, 0.303, 16.414], [-7.373, -2.136, 16.408], [-8.94, -4.562, 16.408], [-3.948, 7.745, 16.404], [-5.536, 5.306, 16.408], [-7.126, 2.885, 16.41], [-8.698, 0.461, 16.409], [-10.267, -1.974, 16.404], [-5.252, 10.335, 16.41], [-6.837, 7.887, 16.408], [-8.425, 5.457, 16.406], [-10.007, 3.05, 16.405], [-11.581, 0.62, 16.409], [-11.492, 2.279, 14.094], [-9.123, -7.901, 14.094], [-1.491, -0.76, 14.094], [-3.07, -3.191, 14.094], [-8.334, 7.141, 14.094], [-9.913, 4.71, 14.094], [-1.228, 4.254, 14.094], [-2.807, 1.823, 14.094], [-4.386, -0.608, 14.094], [-5.965, -3.039, 14.094], [-7.544, -5.47, 14.094], [-2.544, 6.838, 14.094], [-4.123, 4.406, 14.094], [-5.702, 1.975, 14.094], [-7.281, -0.456, 14.094], [-8.86, -2.887, 14.094], [-3.86, 9.42, 14.094], [-5.439, 6.989, 14.094], [-7.018, 4.558, 14.094], [-8.597, 2.127, 14.094], [-10.176, -0.304, 14.094], [-10.088, 1.368, 11.773], [-11.404, 3.95, 11.773], [-3.772, 11.092, 11.773], [-5.351, 8.661, 11.773], [-6.93, 6.23, 11.773], [-8.509, 3.799, 11.773], [-9.036, -6.23, 11.773], [-1.404, 0.912, 11.773], [-2.983, -1.519, 11.773], [-4.562, -3.95, 11.773], [-6.141, -6.382, 11.773], [-10.352, -3.647, 11.773], [-2.72, 3.495, 11.773], [-4.298, 1.064, 11.773], [-5.878, -1.368, 11.773], [-7.457, -3.799, 11.773], [-2.456, 8.509, 11.773], [-4.035, 6.078, 11.773], [-5.614, 3.647, 11.773], [-7.193, 1.216, 11.773], [-8.772, -1.216, 11.773], [-8.685, 0.456, 9.456], [-10.001, 3.039, 9.456], [-11.58, 0.608, 9.456], [-3.948, 7.749, 9.456], [-5.527, 5.318, 9.456], [-7.106, 2.887, 9.456], [-7.632, -7.141, 9.456], [0.0, 0.0, 9.456], [-5.264, 10.332, 9.456], [-6.842, 7.901, 9.456], [-8.422, 5.47, 9.456], [-8.948, -4.558, 9.456], [-1.316, 2.583, 9.456], [-2.895, 0.152, 9.456], [-4.474, -2.279, 9.456], [-6.053, -4.71, 9.456], [-10.264, -1.975, 9.456], [-2.632, 5.166, 9.456], [-4.211, 2.735, 9.456], [-5.79, 0.304, 9.456], [-7.369, -2.127, 9.456], [-7.281, -0.456, 7.136], [-8.597, 2.127, 7.136], [-10.176, -0.304, 7.136], [-2.544, 6.838, 7.136], [-4.123, 4.406, 7.136], [-5.702, 1.975, 7.136], [-9.913, 4.71, 7.136], [-11.492, 2.279, 7.136], [-3.86, 9.42, 7.136], [-5.439, 6.989, 7.136], [-7.018, 4.558, 7.136], [-7.544, -5.47, 7.136], [-9.123, -7.901, 7.136], [-1.491, -0.76, 7.136], [-3.07, -3.191, 7.136], [-8.334, 7.141, 7.136], [-8.86, -2.887, 7.136], [-1.228, 4.254, 7.136], [-2.807, 1.823, 7.136], [-4.386, -0.608, 7.136], [-5.965, -3.039, 7.136]]}}], "notes_on_the_results": {"why_null": "Values of electron_barrier_eV and hole_barrier_eV that aren't known to be sound are left out.", "notes": ["some of the sheet's atoms lie about a bond's length from the contact's, so mixed states may lie in its gap"]}, "run_times": ["starting structure from the learned potential PET-MAD, 2 runs (123 to 144 atoms): 39 to 42 s each on 16 vCPUs (AMD EPYC).", "r²SCAN+rVV10 relaxation in our DFT code, 2 runs (123 to 144 atoms): 571 to 726 s each on 60 vCPUs (AMD EPYC).", "r²SCAN+rVV10 single point in our DFT code, 2 runs (123 to 144 atoms): 364 to 388 s each on 60 vCPUs (AMD EPYC).", "r²SCAN+rVV10 single points on the whole and its two parts in our DFT code, 2 runs (123 to 144 atoms): 283 to 546 s each on 60 vCPUs (AMD EPYC).", "single point in r²SCAN+rVV10, in our DFT code (84 atoms): 245 s on 16 vCPUs (Intel Xeon).", "single point in r²SCAN+rVV10, in our DFT code (105 atoms): 94 s on 32 vCPUs (AMD EPYC)."]}